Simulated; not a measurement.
{"formula": "TiMo4", "space_group": "R-3m", "property": "relaxed structure and formation energy", "method": {"name": "r²SCAN", "program": "dft", "known_error": "On alloys and other crystals with few anions or none in our tests, it missed measured formation enthalpies by 0.05 eV per atom and volumes by 1.5% on average. Its competing phases and elements may have used one too. Put on one zero, their energies agreed within 0.13 meV per atom in nine of ten, but about one magnetic run in fifty ended in another state."}, "notes": ["A learned potential took the relaxation's first steps, and DFT finished it. No distortion of lower symmetry was looked for, except any that an order of spins or orbitals brings, so the crystal may be unstable against one.", "The hull is built from a list of measured and predicted phases of these elements, in the same method. Most of those were relaxed by a learned potential and then loosely by DFT, which in a few left the potential's cell as it was.", "In our tests the cohesive energies of 22 transition metals missed by 0.4 eV per atom on average, and a compound carries its elements' errors in proportion.", "The states at the Fermi level are averaged over about 0.1 eV.", "A label such as Mo1 counts that element's sites, in the structure's order.", "The formation energy is relative to ω-Ti (lower in r²SCAN than its usual form) and bcc Mo.", "Our list of phases has no other structure of this formula, so none was compared."], "values": {"formation_energy_eV_per_atom": -0.137, "energy_above_hull_meV_per_atom": 0, "cohesive_energy_eV_per_atom": 5.58, "band_gap_eV": 0.0, "states_at_fermi_level_per_eV_per_atom": 0.46, "unenhanced_sommerfeld_coefficient_mJ_per_K2_per_mol_of_atoms": 1.08, "density_g_per_cm3": 9.19, "volume_Å3_per_atom": 15.61, "magnetic_order": "none", "dimensions_of_bonding": 3, "is_polar": false, "nearest_neighbours_Å": {"Mo–Mo": 2.69, "Ti–Mo": 2.73}, "neighbours": {"Ti": "14 Mo (6 at 2.73, 2 at 2.80 and 6 at 3.12 Å)", "Mo1": "10 Mo (7 at 2.70 to 2.76 and 3 at 3.17 Å) and 4 Ti (1 at 2.80 and 3 at 3.12 Å)", "Mo2": "11 Mo (5 at 2.69 to 2.71 and 6 at 3.17 to 3.18 Å) and 3 Ti at 2.73 Å"}, "lowest_mixture_of_other_formulas": [{"formula": "TiMo5", "space_group": "C2/m", "share_of_atoms": 0.6, "formation_energy_eV_per_atom": -0.115, "structure_is_from": "OQMD"}, {"formula": "TiMo3", "space_group": "P2_1/m", "share_of_atoms": 0.4, "formation_energy_eV_per_atom": -0.137, "structure_is_by_analogy": true}], "energy_above_that_mixture_meV_per_atom": -13}, "structure": {"cell": {"a": 4.44, "c": 13.709}, "sites": [["Ti", "3a", 0, 0, 0], ["Mo", "6c", 0, 0, 0.2041], ["Mo", "6c", 0, 0, 0.4018]], "relaxed_in": "r²SCAN", "before_relaxation": {"source": "a calculated one from the Open Quantum Materials Database", "space_group": "R-3m", "cell": {"a": 4.454, "c": 13.724}, "sites": [["Ti", "3a", 0, 0, 0], ["Mo", "6c", 0, 0, 0.2037], ["Mo", "6c", 0, 0, 0.4015]]}}, "notes_on_the_results": {"notes": ["The relaxed crystal is itself among the listed phases, one from OQMD.", "No lower state came from starting with parallel or opposed spins."]}, "run_times": {"relaxation_and_ground_state": ["The learned potential PET-MAD, first guess at the structure, which DFT may not use (5 atoms): 12 s on 4 vCPUs (AMD EPYC).", "r²SCAN single point, 8 runs: from 4 s (5 atoms, 448 k-points, light settings) to 11 s (10 atoms, 256 k-points, spin-polarised, light settings) on 4 vCPUs (AMD EPYC), summing to 53 s.", "r²SCAN single point, 2 runs (10 atoms, spin-polarised, light settings): 8 s (224 k-points) and 12 s (256 k-points) on 16 vCPUs (AMD EPYC).", "r²SCAN relaxation (5 atoms, 675 k-points, 7 steps): 16 s on 4 vCPUs (AMD EPYC).", "r²SCAN single point with band energies (5 atoms, 675 k-points, bands at 292 k-points): 11 s on 4 vCPUs (AMD EPYC).", "Together these used 11 vCPU-minutes."]}}